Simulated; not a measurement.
{"property": "XPS core-level shifts at a defect", "host": "monoclinic ZrO₂", "formula": "ZrO2", "space_group": "P2_1/c", "defect": "Cl on a site of O next to a vacancy of O", "symbol": "Cl_O–v_O(+1)", "charge": 1, "series": ["Core-level shifts of Cl in monoclinic ZrO₂", "Core-level shifts of the host's atoms around a guest on a site of O next to a vacancy of O in monoclinic ZrO₂"], "method": "Every value is calculated by DFT, and not measured, in the plane-wave PAW program VASP 6.6.1. The cell has 144 sites, on a lattice from r²SCAN in our DFT code, with one mean-value k-point, a cutoff of 410 eV and the PAW files Cl_GW, O and Zr_sv. The start is the lowest state of this charge in an earlier search of many sites, shapes and spins, in r²SCAN and HSE06. Its relaxation is in the meta-GGA r²SCAN, as a closed shell. That state's bonds, charges and core levels are used to choose at most three atoms, within 5.5 Å of the defect. On that structure, r²SCAN, the screened hybrid HSE06 and the GGA PBEsol give each one's binding energy as the difference of two total energies (ΔSCF), without and with a whole core hole. Its electron leaves the cell, the valence electrons relax, and the atoms and the other core electrons are held. The hole has no spin, and there is no spin–orbit coupling. Such an energy holds a constant of the PAW file, so only its shift is given, from a reference in the same supercell. Our own code aligns each cell with the perfect one by its far atoms' core levels, and takes out the potential of a charged defect's images, as Kumagai and Oba's point charges (Phys. Rev. B 89, 195205) in the crystal's calculated static permittivity. Bader charges are from critic2, with the smooth valence density summed in the whole density's basins, so they can differ from all-electron ones. The warm-ups start from neutral atoms' density, which in a charged cell draws a harmless warning from VASP's mixer (BRMIX).", "definitions": "A positive shift is to a higher binding energy. It's that between two peaks of one sample, with one Fermi level, in the limit of few defects. A defect that moves the Fermi level also moves all the peaks together, which isn't counted. A charged defect's own potential is counted, with no screening by free carriers or by a nearby defect of the other sign. The initial-state part is from the Kohn–Sham core level in the ground state, and the screening part is the rest, which is negative where the electrons screen the hole better than at the reference. The final state is the one that an SCF with a closed shell reached, and there are no satellites, widths or intensities. Few atoms lie beside a dilute defect, so a shift doesn't show that its peak could be seen. A small v is a vacancy.", "lab_check": "This method missed its lab check, whose mark was a mean miss of 25%. On 36 shifts of a host's atom with one or two known bonds changed, r²SCAN's mean miss was 0.63 eV, or 56% of the measured shifts' mean size (59% in HSE06 and 52% in PBEsol). Of the 34 that were measured at 0.3 eV or more, it gave 33 the right sign and 1 almost no shift, but it gave the smaller shift of Si–H in silicon the wrong sign. All are lines of O, C, Si, Ge or As, so no metal's line was checked, and none was measured at a lone defect in a bulk crystal. They are of the same bond at a surface, at an interface or in a film, where its strain, screening and charge differ. Our shift was too large in 13 of the 14 where our defect was charged (mostly O–H), and too small in 15 of the 22 where it was neutral. On 6 shifts between two forms of a guest, mostly in heavily doped or implanted samples, r²SCAN's mean miss was 2.55 eV (89%), with every sign right. Most of that miss is from two shifts in SiO₂ between forms of opposite charge, which it made about 2.5 times too large.", "known_error": "In our tests in r²SCAN, a cell about twice as large moved 35 shifts at 16 charged defects by a mean 0.02 eV (1.5% of their mean size) and at most 0.08, and 12 shifts at 6 neutral ones by a mean 0.04 eV (6%) and at most 0.15, at a deep defect in silicon. A cutoff of 600 eV with harder PAW files for the light elements moved 20 shifts by a mean 0.01 eV (0.7%). Like atoms' core levels in the perfect cells differ by up to 0.04 eV, and mostly by under 0.01, so a shift of under 0.1 eV means little. Searching 61 defects again, with three times the random moves, found a lower state at 7 of their 183 stable charges (4%).", "lines": [{"line": "Cl 2p", "atom": "Cl1", "which": "the defect's own Cl", "neighbours_in_r²SCAN": "4 Zr at 2.48 to 2.72 Å and 7 O at 2.58 to 3.06 Å", "Bader_charge_in_r²SCAN_e": -0.75, "against": "the line of Cl_O(+1) in the same crystal", "shift_eV": {"r²SCAN": 0.11, "HSE06": 0.1, "PBEsol": 0.12}, "agreement_between_methods": "The three methods don't settle the sign, as at least one is within 0.1 eV of zero. They span 0.02 eV, or 18% of their mean size.", "parts_in_r²SCAN_eV": {"initial_state": 0.26, "screening": -0.15}, "alignment_and_images_included_in_r²SCAN_eV": -0.02, "reference_sites_in_r²SCAN": [{"neighbours": "5 Zr at 2.43 to 3.29 Å and 9 O at 2.64 to 3.04 Å", "Bader_charge_e": -0.68}]}, {"line": "Zr 3d", "atom": "Zr3", "which": "the Zr whose bonds the defect changes most, or one of several such, which is on or near a site of its own, 2.1 Å from the nearest part of the defect", "neighbours_in_r²SCAN": "5 O at 2.06 to 2.24 Å and 1 Cl at 2.53 Å", "Bader_charge_in_r²SCAN_e": 2.31, "against": "the line of Zr in the perfect crystal", "shift_eV": {"r²SCAN": -0.65, "HSE06": -0.79, "PBEsol": -0.51}, "agreement_between_methods": "The three methods agree on the sign. They span 0.28 eV, or 43% of their mean size.", "parts_in_r²SCAN_eV": {"initial_state": 0.15, "screening": -0.8}, "alignment_and_images_included_in_r²SCAN_eV": 0.2, "reference_sites_in_r²SCAN": [{"neighbours": "7 O at 2.05 to 2.27 Å", "Bader_charge_e": 2.66}]}, {"line": "O 1s", "atom": "O19", "which": "of the O at and around the defect, the one with the largest initial-state shift, which is on or near a site of its own, 4.4 Å from the nearest part of the defect", "neighbours_in_r²SCAN": "4 Zr at 2.06 to 2.31 Å", "Bader_charge_in_r²SCAN_e": -1.34, "against": "the line of O on the same kind of site in the perfect crystal", "shift_eV": {"r²SCAN": 0.54, "HSE06": 0.56, "PBEsol": 0.51}, "shift_from_the_mean_line_of_all_its_sites_eV": {"r²SCAN": 0.76, "HSE06": 0.81, "PBEsol": 0.73}, "agreement_between_methods": "The three methods agree on the sign. They span 0.05 eV, or 9% of their mean size.", "parts_in_r²SCAN_eV": {"initial_state": 0.5, "screening": 0.04}, "alignment_and_images_included_in_r²SCAN_eV": 0.19, "reference_sites_in_r²SCAN": [{"is_this_atom's": true, "share": 0.5, "neighbours": "4 Zr at 2.15 to 2.27 Å", "Bader_charge_e": -1.36, "shift_from_the_mean_eV": 0.22}, {"share": 0.5, "neighbours": "3 Zr at 2.05 to 2.16 Å", "Bader_charge_e": -1.3, "shift_from_the_mean_eV": -0.22}]}], "structure_in_r²SCAN": {"shape": "One Cl lies between the sites, with 4 Zr at 2.48 to 2.72 Å and 7 O at 2.58 to 3.06 Å. A 3-fold site of O is empty, 1.04 Å from the Cl. A 3-fold site of O is empty, 2.15 Å from the Cl. The two empty sites are 2.80 Å apart. The empty site of O is of kind 2 of 2, which has 3 Zr at 2.05 to 2.16 Å in the perfect crystal. The empty site of O is of kind 2 of 2, which has 3 Zr at 2.05 to 2.16 Å in the perfect crystal.", "largest_force_eV_per_Å": 0.03, "triplet_above_the_closed_shell_at_this_structure_and_k_point_eV": 0.82, "nearest_and_most_shifted_atoms": {"columns": "atom, x, y and z (Å from the defect's middle), Bader charge (e), and initial-state shift (eV; Cl 2p, O 1s and Zr 3d) from its own site in the perfect crystal, or for one of the defect's own atoms from its reference", "rows": ["Cl1 0.183 -0.232 0.553 -0.75 +0.26", "Zr2 1.825 -1.360 -1.303 +2.31 -0.10", "Zr3 -1.124 1.264 -1.017 +2.31 +0.15", "Zr4 -0.625 -0.978 -3.541 +2.25 -0.39", "Zr5 1.622 1.749 1.324 +2.59 +0.29", "Zr6 -1.684 -1.153 1.895 +2.61 +0.30", "O7 -2.540 0.091 0.145 -1.36 +0.37", "O8 -2.136 0.180 -2.526 -1.38 +0.48", "O9 1.087 -2.029 -3.172 -1.31 +0.23", "O10 0.662 2.296 -0.551 -1.32 +0.30", "O11 2.689 0.151 0.055 -1.34 +0.00", "O12 -0.674 -0.196 3.495 -1.31 +0.37", "O13 0.060 -2.314 2.229 -1.29 +0.05", "O14 0.211 3.014 2.057 -1.31 +0.34", "O15 0.549 0.525 -4.233 -1.31 +0.18", "O16 0.626 -2.887 -0.575 -1.30 +0.09", "O17 -1.746 2.738 -2.320 -1.34 +0.36", "O18 3.057 2.820 0.337 -1.33 +0.37", "O19 -2.662 -2.559 3.039 -1.34 +0.50"]}, "references": {"Cl_O(+1)": "One Cl lies 0.68 Å from a 3-fold site of O, with 3 Zr at 2.43 to 2.63 Å and 9 O at 2.64 to 3.04 Å. The site of O that holds Cl is of kind 2 of 2, which has 3 Zr at 2.05 to 2.16 Å in the perfect crystal."}, "primitive_cell_Å": ["5.1534 0.0000 -0.0098", "0.0000 5.2249 0.0000", "-0.8617 0.0000 5.2606"], "supercell_matrix": [[-1, -2, -1], [1, -2, 1], [-2, 1, 1]], "nearest_image_Å": 12.5}, "run_times": ["r²SCAN relaxation in VASP, with core levels and a triplet's single point, 2 runs (143 to 144 atoms): 1,027 to 2,804 s each on 16 vCPUs (AMD EPYC).", "r²SCAN relaxation of the perfect cell in VASP, with core levels and Bader charges (144 atoms): 405 s on 16 vCPUs (AMD EPYC).", "r²SCAN single point in VASP, and its Bader charges in critic2, 3 runs (143 to 144 atoms): 312 to 346 s each on 16 vCPUs (AMD EPYC).", "r²SCAN single points without a core hole and with each, in VASP, from a semilocal warm-up, 4 runs (143 to 144 atoms): 319 to 1,122 s each on 16 vCPUs (AMD EPYC, Intel Xeon).", "HSE06 single point without a core hole, in VASP, from a semilocal warm-up, 3 runs (143 to 144 atoms): 642 to 1,622 s each on 16 vCPUs (AMD EPYC, Intel Xeon).", "HSE06 single point with a core hole, in VASP, from a semilocal warm-up, 7 runs (143 to 144 atoms): 856 to 1,559 s each on 16 vCPUs (AMD EPYC).", "PBEsol single points without a core hole and with each, in VASP, from a semilocal warm-up, 4 runs (143 to 144 atoms): 167 to 822 s each on 16 vCPUs (AMD EPYC).", "PBEsol single point without a core hole, in VASP, from a semilocal warm-up (144 atoms): 140 s on 16 vCPUs (AMD EPYC)."]}